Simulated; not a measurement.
{"formula": "Y3RuCu2", "space_group": "P4/mmm", "property": "relaxed structure and formation energy", "method": {"name": "r²SCAN", "program": "dft", "known_error": "On alloys and other crystals with few anions or none in our tests, it missed measured formation enthalpies by 0.05 eV per atom and volumes by 1.5% on average. Its competing phases and elements may have used any of our builds. Put on one zero, their energies agreed within 0.13 meV per atom in nine of ten, but about one magnetic run in fifty ended in another state."}, "notes": ["A learned potential took the relaxation's first steps, and DFT finished it. No distortion of lower symmetry was looked for, except any that an order of spins or orbitals brings, so the crystal may be unstable against one.", "The hull is built from a list of measured and predicted phases of these elements, in the same method. Most of those were relaxed by a learned potential and then loosely by DFT, which in a few left the potential's cell as it was.", "In our tests the cohesive energies of 22 transition metals missed by 0.4 eV per atom on average, and a compound carries its elements' errors in proportion.", "The states at the Fermi level are averaged over about 0.1 eV.", "A label such as Y1 counts that element's sites, in the structure's order.", "The formation energy is relative to hcp Y (ferromagnetic in r²SCAN, unlike the real metal; the moments lower that metal by about 40 meV per Y atom), hcp Ru and fcc Cu.", "Our list of phases has no other structure of this formula, so none was compared."], "values": {"formation_energy_eV_per_atom": -0.286, "energy_above_hull_meV_per_atom": 6, "cohesive_energy_eV_per_atom": 4.69, "band_gap_eV": 0.0, "states_at_fermi_level_per_eV_per_atom": 0.57, "unenhanced_sommerfeld_coefficient_mJ_per_K2_per_mol_of_atoms": 1.34, "density_g_per_cm3": 6.71, "volume_Å3_per_atom": 20.4, "magnetic_order": "none", "dimensions_of_bonding": 3, "is_polar": false, "nearest_neighbours_Å": {"Y–Ru": 2.94, "Y–Cu": 2.99}, "neighbours": {"Y1": "8 Cu at 2.99 Å and 6 Y (4 at 3.43 and 2 at 3.54 Å)", "Y2": "4 Ru at 2.94 Å, 4 Cu at 3.02 Å and 6 Y (1 at 3.32, 4 at 3.43 and 1 at 3.54 Å)", "Ru": "8 Y at 2.94 Å, 4 Ru at 3.43 Å and 2 Cu at 3.45 Å", "Cu": "8 Y (4 at 2.99 and 4 at 3.02 Å), 5 Cu (4 at 3.43 and 1 at 3.49 Å) and 1 Ru at 3.45 Å"}, "lowest_mixture_of_other_formulas": [{"formula": "Y2RuCu", "space_group": "P4/mmm", "share_of_atoms": 0.667, "formation_energy_eV_per_atom": -0.316, "structure_is_from": "OQMD"}, {"formula": "YCu", "space_group": "Pnma", "share_of_atoms": 0.333, "formation_energy_eV_per_atom": -0.242, "structure_is_from": "the Materials Project"}], "energy_above_that_mixture_meV_per_atom": 6}, "structure": {"cell": {"a": 3.431, "c": 10.397}, "sites": [["Y", "1a", 0, 0, 0], ["Y", "2g", 0, 0, 0.3405], ["Ru", "1d", 0.5, 0.5, 0.5], ["Cu", "2h", 0.5, 0.5, 0.168]], "relaxed_in": "r²SCAN", "before_relaxation": {"source": "a calculated one from the Alexandria database", "space_group": "P4/mmm", "cell": {"a": 3.45, "c": 10.466}, "sites": [["Y", "1a", 0, 0, 0], ["Y", "2g", 0, 0, 0.3401], ["Ru", "1d", 0.5, 0.5, 0.5], ["Cu", "2h", 0.5, 0.5, 0.1667]]}}, "notes_on_the_results": {"notes": ["The relaxed crystal is itself among the listed phases, one from Alexandria.", "No lower state came from starting with parallel spins."]}, "run_times": {"relaxation_and_ground_state": ["The learned potential PET-MAD, first guess at the structure, which DFT may not use (6 atoms): 12 s on 4 vCPUs (AMD EPYC).", "r²SCAN single point, 5 runs (6 atoms): from 7 s (256 k-points, light settings) to 12 s (256 k-points, spin-polarised, light settings) on 4 vCPUs (AMD EPYC), summing to 49 s.", "r²SCAN relaxation (6 atoms, 324 k-points, 5 steps): 17 s on 4 vCPUs (AMD EPYC).", "r²SCAN relaxation (6 atoms, 726 k-points, 4 steps): 9 s on 16 vCPUs (AMD EPYC).", "r²SCAN single point with band energies (6 atoms, 384 k-points, bands at 196 k-points): 14 s on 4 vCPUs (AMD EPYC).", "Together these used 8.5 vCPU-minutes."]}}